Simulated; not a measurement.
{"formula": "Sr2RhZrO6", "space_group": "Fm-3m", "property": "band gap", "method": {"name": "HSE06, without phonons or spin–orbit coupling", "program": "The DFT code, with its own PAW data", "known_error": "In our one test on a magnet of a 4d or 5d metal HSE06's gap was about 2 eV wider than the measured one, and in 44 magnetic insulators of 3d metals it missed by 0.7 eV on average."}, "notes": ["An atomic sphere holds only a third to three quarters of a 4d or 5d ion's spin.", "The remaining notes are on the crystal's structure and ground state.", "Without a U, r²SCAN can turn an insulating oxide or halide with moments into a metal.", "r²SCAN can give a metal moments that are too large, or that the real one lacks, and can choose the wrong order."], "caution": "Some of these results are doubtful; see the notes after them.", "structure": {"cell": {"a": 8.045}, "sites": [["Sr", "8c", 0.25, 0.25, 0.25], ["Rh", "4a", 0, 0, 0], ["Zr", "4b", 0.5, 0.5, 0.5], ["O", "24e", 0.2446, 0, 0]], "relaxed_in": "r²SCAN", "starting_structure": "a calculated one from the Alexandria database"}, "values": {"band_gap_eV": 0.39, "gap_type": null, "least_direct_gap_eV": null, "sizes_of_the_largest_moments_within_atomic_spheres_μB": {"Rh": 0.64}}, "ground_state": {"method": "r²SCAN", "program": "dft", "energy_above_hull_meV_per_atom": 9, "band_gap_eV": 0.0, "magnetic_order": "ferromagnetic"}, "notes_on_the_results": {"notes": ["By itself the majority spin has a gap of 3.55 eV, and the minority spin one of 0.39.", "The band edges were sought over the whole zone, but the least direct gap wasn't.", "HSE06's state is the lowest that the DFT code found in a search among other orbitals, spin states and valences, in the ground state's cell and magnetic order.", "It lies 28 meV per atom below the state that HSE06 reaches without a search, which has no gap.", "Its electrons have less symmetry than the structure, which wasn't relaxed in that state.", "A distortion would probably widen the gap.", "The search can miss a lower state, and doesn't try orders of the charges or orbitals that need a larger cell.", "The gap is from a k-mesh of 125 points, and changes by under 1% on one of 343.", "HSE06 can hold up moments and open a false gap in a compound of a 4d or 5d metal that is really a metal, as many ruthenates and molybdates are.", "The remaining notes are on the crystal's structure and ground state.", "The crystal lies 9 meV per atom above another structure of this formula, one built by analogy with a form of Sr₂ZrVO₆, in space group P-1.", "The Rh ions lie on a symmetry axis and, by a rough count from the net moment, may have their d level partly filled. Uniform strains that split it led to no clearly lower state, but no run started from a Jahn–Teller distortion that alternates from ion to ion. So r²SCAN could have missed a gap that needs such a distortion, or an order of the orbitals or charges.", "The ground state leaves out spin–orbit coupling, which is strong on Rh, and can change or remove the moments, and with them the order and any gap."]}, "run_times": {"this_property": ["HSE06 single point (10 atoms, 5×5×5 k-mesh, spin-polarised): 49 s on 16 vCPUs (Intel Xeon).", "HSE06 search for a lower state of the electrons (10 atoms, 5×5×5 k-mesh, spin-polarised): 22 min on 16 vCPUs (Intel Xeon).", "HSE06 single point with a search for the band edges (10 atoms, 5×5×5 k-mesh, spin-polarised): 34 s on 16 vCPUs (Intel Xeon).", "HSE06 single point with a search for the band edges, on a denser k-mesh (10 atoms, 7×7×7 k-mesh, spin-polarised): 1.7 min on 16 vCPUs (Intel Xeon).", "Together these used 6.8 vCPU-hours."]}}